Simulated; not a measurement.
{"formula": "HgAl2Se4", "space_group": "I-4", "property": "point defect", "of": {"defect": "interstitial H"}, "method": {"name": "r²SCAN supercell at one k-point, searched from several starting structures in PBEsol, corrected for its size, and set against HSE06's band edges", "program": "VASP 6.6.1, with our DFT code for the band edges and the permittivity, and pydefect 0.10.1 for the correction", "known_error": "Hydrogen's levels were 0.07 eV from measured ones on average in eight semiconductors; formation energies were 0.5 eV off for Schottky and Frenkel pairs, nearly all in halides, and a like calculation of neutral oxygen vacancies was 0.8 eV off."}, "notes": ["Charges from +1 to −1 were calculated, in a supercell of 56 atoms whose images lie 11.6 Å apart. There, at one mean-value k-point, away from Γ, VASP relaxed ten defect structures with PBEsol, and then, with r²SCAN, the best at each charge that the defect held. A relaxation stops, often at its first step in the second functional, once it is predicted to gain under 4 meV more in the first or 8 meV in the second, and that gain is counted. One that runs out of steps may have up to 50 meV left. The size correction (after Kumagai and Oba) uses a static permittivity of 10.0 to 11.5 by axis.", "Only its likeliest places were calculated, so a lower one may have been missed. Only the nearest neighbours are listed, so longer bonds may be left out. HSE06 often makes so wide a gap too narrow, by a few tenths of an eV or, in the widest, by over 2 eV, so levels may lie further from one edge or both than is given, and one just inside the true gap may be missed. The edges' error also passes into the formation energies of charged states, and of those with a shallow or localised carrier.", "The remaining notes are on the crystal's structure and ground state.", "The gap in r²SCAN is typically 20 to 30% too narrow, by our tests.", "With spin–orbit coupling a gap in r²SCAN is usually too narrow, so it needn't be nearer the real one than the gap without."], "caution": "The crystal's structure or ground state is in some doubt; see the notes after the results.", "values": {"host_band_gap_eV": 2.41, "stable_charges": [1, -1], "transition_levels": [{"charges": "+1/-1", "above_valence_band_eV": 1.98, "below_conduction_band_eV": 0.43}], "formation_energy_with_fermi_level_at_valence_band_top_eV": {"+1": -0.18, "-1": 3.78}, "formation_energy_with_fermi_level_in_mid_gap_eV": 1.03, "growth_for_these_energies": {"favours_the_defect": "most", "chemical_potentials_from_elements_at_0_K_eV": {"H": -0.71}, "in_equilibrium_with": ["H₂ gas at 1000 K and 1 bar"]}}, "structure": {"cell": {"a": 5.811, "c": 10.819}, "sites": [["Hg", "2a", 0, 0, 0], ["Al", "2b", 0, 0, 0.5], ["Al", "2c", 0, 0.5, 0.25], ["Se", "8g", 0.2279, 0.2307, 0.6377]], "relaxed_in": "r²SCAN", "starting_structure": "a measured one from the Crystallography Open Database"}, "ground_state": {"method": "r²SCAN", "program": "our DFT code", "energy_above_hull_meV_per_atom": 0, "magnetic_order": "none"}, "notes_on_the_results": {"notes": ["Aligned by the mean electrostatic potential, HSE06's valence-band top lies 0.31 eV below r²SCAN's, and its conduction-band bottom 0.17 eV above r²SCAN's, whose gap is 1.93 eV with the supercell's settings. These values leave out spin–orbit coupling, which narrows the ground state's gap by 0.12 eV. Unless it is said below, a deep level stays put while those edges move, so its depth changes by that edge's shift.", "The level (+1/−1) takes more than one electron at once (negative U), and there the charge 0 lies 0.41 eV higher by a hydrogen-like estimate.", "At a charge of +1, it has 1 Se at 1.51 Å. At a charge of −1, it has 2 Al at 1.75 Å.", "H₂ is taken as no richer than at 1000 K and 1 bar, and all else is at 0 K. With the Fermi level less than 0.18 eV above the valence-band top its energy is below zero, so it would form until it had pushed the Fermi level back.", "The remaining notes are on the crystal's structure and ground state.", "Learned potentials relaxed some other structures of this formula and put them higher, and DFT didn't calculate them, so one may still be lower."]}, "run_times": {"this_property": ["Our DFT code, r²SCAN single point (7 atoms, 4×4×4 k-mesh): 8 s on 4 vCPUs (Intel Xeon).", "Our DFT code, HSE06 single point with band energies (7 atoms, 4×4×4 k-mesh, bands at 1 k-point): 36 s on 16 vCPUs (Intel Xeon).", "Our DFT code, r²SCAN single point with band energies (7 atoms, 5×5×5 k-mesh, bands at 4 k-points): 9 s on 4 vCPUs (Intel Xeon).", "Our DFT code, r²SCAN DFPT Γ-point phonons, permittivity and Born charges with their ground state (7 atoms, 75 k-points, 7×7×7 k-mesh for the density and further k-points of its own for the field's response): 49 s on 16 vCPUs (AMD EPYC).", "pydefect, finite-size charge corrections, 13 runs: 2 to 3 s each on 4 vCPUs (AMD EPYC), summing to 27 s.", "Its runs, timed or not, include those on the perfect crystal, and any on an element, but not those behind its hull of competing phases."]}}